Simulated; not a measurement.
{"formula": "YPtAl", "space_group": "Pnma", "property": "plasma frequency and Fermi velocity", "method": {"name": "r²SCAN", "program": "The DFT code and BoltzTraP2 26.3.1", "known_error": "In our tests on 28 metals, its plasma frequencies missed the measured ones by 13% in the median and were mostly too high, most of all in the magnets Fe and FeSn, at 1.7 and 2.6 times the measured."}, "notes": ["BoltzTraP2 interpolated the bands from 1001 irreducible k-points. The sums over the Fermi surface are at 300 K, without spin–orbit coupling. The plasma frequency is Drude's, unscreened. All electrons are taken to have one mean free path λ, which isn't calculated. Correlations that make electrons heavier are left out."], "caution": "The crystal's structure or ground state is in some doubt; see the notes after the results.", "values": {"plasma_frequency_eV": 3.56, "rms_fermi_velocity_1e5_m_per_s": 4.46, "resistivity_times_mean_free_path_1e-16_ohm_m2": 19.4, "lowest_plasma_frequency_eV": 2.88, "highest_plasma_frequency_eV": 3.86, "resistivity_times_mean_free_path_along_best_axis_1e-16_ohm_m2": 16.8, "resistivity_times_mean_free_path_along_worst_axis_1e-16_ohm_m2": 25.5}, "structure": {"cell": {"a": 6.909, "b": 4.424, "c": 7.695}, "sites": [["Y", "4c", 0.027, 0.25, 0.1827], ["Pt", "4c", 0.2755, 0.25, 0.8852], ["Al", "4c", 0.1463, 0.25, 0.5652]], "relaxed_in": "r²SCAN", "starting_structure": "a calculated one from the Materials Project"}, "ground_state": {"method": "r²SCAN", "program": "dft", "energy_above_hull_meV_per_atom": 0, "magnetic_order": "none"}, "notes_on_the_results": {"notes": ["The plasma frequency is 3.86 eV along b, 3.85 along a and 2.88 along c, with a root mean square of 3.56.", "The resistivity times λ is 16.8 × 10⁻¹⁶ Ω m² along b, 17.7 along a and 25.5 along c, with a harmonic mean of 19.4.", "The remaining notes are on the crystal's structure and ground state.", "Learned potentials relaxed some other structures of this formula and put them higher, and DFT didn't calculate them, so one may still be lower."]}, "run_times": {"this_property": ["r²SCAN single point with band energies, 7 runs (12 atoms, 180 k-points): from 6 s (bands at 69 k-points) to 69 s (bands at 1,001 k-points) on 16 vCPUs, summing to 2.8 min.", "BoltzTraP2, band interpolation and Boltzmann transport, 4 runs (12 atoms, 8 bands): from 3 s (69 irreducible k-points) to 11 s (1,001 irreducible k-points) on 4 vCPUs (AMD EPYC), summing to 27 s.", "Together these used 47 vCPU-minutes."]}}